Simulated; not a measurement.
{"formula": "SrPdZn2In", "space_group": "Imm2", "property": "orbital make-up of the electronic states", "method": {"name": "r²SCAN, with Löwdin's projections of the states", "program": "our DFT code", "known_error": "In our tests on 61 crystals, our DFT code and VASP agreed within 0.05 eV on a centre and 1 point on a share nine times in ten, but another choice of orbitals often changes a share by 10 to 60% of itself, and typically moves a centre by 0.1 eV, or by 0.3 for an early metal's d and 0.7 for a metal's p."}, "notes": ["Our DFT code projects the states on free atoms' orbitals, made orthogonal by Löwdin's method, and our own script averages over energy, so counts and shares are approximate.", "A shell's centre is the mean energy of the middle 80% of its filled states, over all its element's atoms, and its marks are the means around their 10% and 90% points. Its count includes its share of the bonds, so a formally empty shell has one too.", "In our tests against measurement (in arXiv:1505.05245 and arXiv:2007.11150), r²SCAN put the d states of Zn and Cd 1.6 to 3.2 eV too high.", "Energies are from the Fermi level, and states are counted down to −12 eV, or −17 for Zn 3d, In 5s and In 5p. A shell may have gaps between its marks, so its centre is a mean and needn't be a level. Weight in a distant band can pull a mark far out, and the centre too.", "Densities of states are of both spins, and are converged to about 5%, except beside narrow peaks and in dips. Those at the Fermi level are averaged over about 0.1 eV, so beside a steep edge they take in its tail.", "The rest of the states lies in shells that aren't named, such as most elements' outer s, or in no orbital, as between the atoms. Most metals' empty p shells aren't projected on, so their neighbours' counts and shares take in part of that weight.", "The empty d shell of Sr is projected on for the shares, and not for the counts.", "The d shell of Sr is wide enough to take in part of the neighbours' states, so its weight at the Fermi level can be too high.", "These states are calculated without spin–orbit coupling, which would split In 5p."], "values": {"filled_shells": {"Pd 4d": {"electrons_per_atom": 9.6, "centre_eV": -3.05, "lower_mark_eV": -4.1, "upper_mark_eV": -2.1}, "Zn 3d": {"electrons_per_atom": 10.0, "centre_eV": -7.39, "lower_mark_eV": -7.6, "upper_mark_eV": -7.1}, "In 5s": {"electrons_per_atom": 1.6, "centre_eV": -5.57, "lower_mark_eV": -8.1, "upper_mark_eV": -1.5}, "In 5p": {"electrons_per_atom": 2.9, "centre_eV": -2.58, "lower_mark_eV": -6.2, "upper_mark_eV": -0.3}}, "states_at_the_fermi_level_per_eV_per_atom": 0.52, "mean_states_per_eV_per_atom_in_ranges_from_the_fermi_level": {"−1.5 to 0 eV": 0.41, "−0.3 to 0 eV": 0.44, "0 to 0.3 eV": 0.54, "0 to 1.5 eV": 0.43}, "shares_at_the_fermi_level_percent": {"In 5p": 30, "Sr 4d": 28, "Pd 4d": 8, "In 5s": 2, "Zn 3d": 1, "the rest": 31}, "states_at_the_fermi_level_per_eV_per_atom_of_its_element": {"Sr 4d": 0.73, "Pd 4d": 0.2, "Zn 3d": 0.009, "In 5s": 0.057, "In 5p": 0.77}}, "structure": {"cell": {"a": 4.382, "b": 4.394, "c": 11.333}, "sites": [["Sr", "2a", 0, 0, 0], ["Pd", "2a", 0, 0, 0.3875], ["Zn", "2a", 0, 0, 0.6104], ["Zn", "2b", 0, 0.5, 0.2568], ["In", "2b", 0, 0.5, 0.7514]], "relaxed_in": "r²SCAN", "starting_structure": "a calculated one from the Alexandria database"}, "ground_state": {"method": "r²SCAN", "program": "our DFT code", "energy_above_hull_meV_per_atom": 88, "magnetic_order": "none"}, "notes_on_the_results": {"notes": ["Within 1.5 eV of the Fermi level the density of states, per eV and atom and averaged over about 0.1 eV, is highest (0.55) at +0.15 eV. Within 1.5 eV of the Fermi level it is lowest (0.31) at −1.35 eV."]}, "run_times": {"this_property": ["Our DFT code, r²SCAN single point with density of states, 2 runs (5 atoms, 9×9×9 k-mesh, 16×16×16 k-mesh for the density of states): 30 to 35 s each on 16 vCPUs (AMD EPYC).", "Of these, the runs added for the analysis of the shells (methods run: r²SCAN) used 8.0 vCPU-minutes.", "Of these, the runs added for the analysis of the Fermi level (methods run: r²SCAN) used 9.3 vCPU-minutes.", "A calculation may also rest on runs that weren't added for it."]}}